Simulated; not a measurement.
{"formula": "MgTa2O6", "space_group": "P4_2/mnm", "property": "point defect", "of": {"defect": "W on Ta's site"}, "method": {"name": "r²SCAN supercell at one k-point, searched from several starting structures in PBEsol, relaxed in VASP, given its energies by single points in our DFT code, corrected for its size, and set against HSE06's band edges", "program": "VASP 6.6.1 for the supercells' structures, with our DFT code for their energies, our DFT code for the band edges and the permittivity, our DFT code for the search for higher spins, and pydefect 0.10.1 for the correction", "known_error": "Twenty donors' levels were 0.15 eV from measured ones on average, but the seven deeper than 0.1 eV were 0.4 off and the worst 1.4; formation energies were 0.5 eV off for Schottky and Frenkel pairs, nearly all in halides, and a like calculation of neutral oxygen vacancies was 0.8 eV off. All those tests but the oxygen vacancies' had VASP's energies for the supercells, and not our DFT code's. For those energies the cells weren't relaxed again in our DFT code, which would usually change the energies only slightly. A capture's relaxation and emission peak are more sensitive to that."}, "notes": ["Charges from +1 to −3 were calculated, in a supercell of 90 atoms whose images lie 10.3 Å apart. There, at one mean-value k-point, away from Γ, VASP relaxed 19 defect structures with PBEsol, and then, with r²SCAN, the best at each charge that the defect held. A relaxation stops, often at its first step in the second functional, once it is predicted to gain under 4 meV more in the first or 8 meV in the second, and that gain is counted. One that runs out of steps may have up to 50 meV left. The size correction (after Kumagai and Oba) uses a static permittivity of 31 to 32 by axis.", "The remaining notes are on the crystal's structure and ground state.", "A real form can lie above another if it is made at high pressure or temperature. DFT can also misrank two forms, as r²SCAN puts rutile above anatase, and hcp Co above bcc.", "In a wide-gap oxide of Ti, V, Nb, Ta, Mo or W, the gap in r²SCAN is typically 0 to 15% below the measured edge of absorption, by our tests."], "caution": "Some of these results are doubtful; see the notes after them.", "structure": {"cell": {"a": 4.724, "c": 9.191}, "sites": [["Mg", "2a", 0, 0, 0], ["Ta", "4e", 0, 0, 0.3322], ["O", "4f", 0.3106, 0.3106, 0], ["O", "8j", 0.2977, 0.2977, 0.3244]], "relaxed_in": "r²SCAN", "starting_structure": "a measured one from the Crystallography Open Database"}, "values": {"host_band_gap_eV": 4.4, "stable_charges": [1, 0, -1, -2, -3], "transition_levels": [{"charges": "+1/0", "above_valence_band_eV": 3.41, "below_conduction_band_eV": 1.0}, {"charges": "0/-1", "above_valence_band_eV": 3.85, "below_conduction_band_eV": 0.55}, {"charges": "-1/-2", "above_valence_band_eV": 3.98, "below_conduction_band_eV": 0.42}, {"charges": "-2/-3", "above_valence_band_eV": 4.38, "below_conduction_band_eV": 0.03}], "formation_energy_with_fermi_level_at_valence_band_top_eV": {"+1": -2.74, "0": 0.67, "-1": 4.52, "-2": 8.5, "-3": 12.88}, "formation_energy_with_fermi_level_in_mid_gap_eV": -0.53, "growth_for_these_energies": {"favours_the_defect": "most", "chemical_potentials_from_elements_at_0_K_eV": {"W": 0.0, "Ta": -2.99}, "in_equilibrium_with": ["solid WO₂ from the Materials Project", "solid MgWO₄ from the Materials Project"]}, "unpaired_electrons": {"+1": 0, "0": 1, "-1": 0, "-2": 1, "-3": 2}, "capture_of_a_carrier": {"charge_before": 0, "captures": "hole", "zero_phonon_line_eV": 3.41, "relaxation_energy_eV": 1.12, "mean_phonon_energy_meV": 80, "huang_rhys_factor": 14.0, "classical_barrier_to_nonradiative_capture_eV": 1.18, "emission_peak_if_radiative_eV": 2.29, "emission_width_at_300_K_eV": 0.74}}, "ground_state": {"method": "r²SCAN", "program": "our DFT code", "energy_above_hull_meV_per_atom": 6, "magnetic_order": "none"}, "notes_on_the_results": {"notes": ["Aligned by the mean electrostatic potential, HSE06's valence-band top lies 0.72 eV below r²SCAN's, and its conduction-band bottom 0.31 eV above r²SCAN's, whose gap is 3.37 eV with the supercell's settings. These values leave out spin–orbit coupling, which hardly changes the ground state's gap. Unless it is said below, a deep level stays put while those edges move, so its depth changes by that edge's shift.", "The formation energies and levels are from single points in our DFT code with r²SCAN, at the same k-point, on the structures that VASP relaxed: the perfect cell's and the defect's at charges of +1, 0, −1, −2 and −3. The elements' energies are our DFT code's too, as the chemical potentials are. The structures, the spins, the orbitals that decide which states count and the relaxation that follows a capture are VASP's. So are r²SCAN's own gap and band edges above, and the energy by which the perfect crystal traps a carrier, which therefore compares only roughly with the energies here.", "At a charge of +1, it has 6 O at 1.90 to 1.94 Å, where Ta had 6 O at 1.99 Å. At a charge of 0, with one unpaired electron and 81% of the atoms' spin on one W, it has 6 O at 1.92 to 2.01 Å, where Ta had 6 O at 1.99 Å. At a charge of −1, it has 6 O at 1.90 to 2.10 Å, where Ta had 6 O at 1.99 Å. At a charge of −2, with one unpaired electron and 63% of the atoms' spin on one W, it has 6 O at 1.98 to 2.13 Å, where Ta had 6 O at 1.99 Å. At a charge of −3, with two unpaired electrons and 55% of the atoms' spin on one W, it has 6 O at 2.01 to 2.14 Å, where Ta had 6 O at 1.99 Å.", "Where a closed shell's last filled and first empty orbitals lay close in energy and were at least partly localised, our DFT code relaxed it in r²SCAN both without spin and as a triplet. For the charge of −3, where they lay 0.16 eV apart, the triplet was then relaxed in VASP too, and there it lies 0.20 eV lower than the closed shell, and so takes its place. No state with opposed spins and no net moment was sought.", "At a charge of 0 the defect can capture a hole from the valence-band top, which frees 3.41 eV. The atoms then move, by 2.5 amu^½ Å in mass-weighted distance, and give 1.12 eV to phonons, so the emission peaks at 2.29 eV. Of that relaxation, 0.36 eV is the correction for the cell's size, mostly for the ions' polarisation beyond it. The motion and its forces are only those within the cell. By the forces that set off that motion, the phonons' mean energy is 80 meV, and so the Huang–Rhys factor is 14. That makes the band 0.70 eV wide at half its height in the cold, and 0.74 eV at 300 K. The two states' parabolas cross 1.2 eV up, which is the classical barrier to capture without light. Any error in HSE06's gap passes into these energies. Stiff modes rule the phonons' mean energy, so the Huang–Rhys factor is a lower bound. The hole is taken from its band's edge, though by this method it first traps itself in this crystal, by 0.43 eV, which would lower the zero-phonon line by as much. In our tests in GaN, this method's emission peaks were 0.15 to 0.9 eV too low.", "Where W has a partly filled d or f shell, its levels are less sure, since r²SCAN misplaces such a shell. That near the conduction-band bottom, and at so high a charge, (−2/−3) may not lie in the gap at all, given the error of the correction for the cell's size.", "O₂ is taken as no richer than at 1000 K and 1 bar, and all else is at 0 K. With the Fermi level less than 2.74 eV above the valence-band top, or less than 0.15 eV below the conduction-band bottom, its energy is below zero, so it would form until it had pushed the Fermi level back.", "The level (−2/−3) lies inside r²SCAN's own conduction band, and would leave the gap if it moved with that edge to HSE06's. By this method, the last electron at a charge of −2 and −3 is bound hardly more deeply, if at all, than one that traps itself in the perfect crystal, which gains 0.30 eV with its self-interaction avoided. So it may belong or pass to the host, and those charges may not be stable. The charge −1 is stable by only 0.07 eV, which is within this method's error, so it may not be stable at all. Each charge's spin was chosen in PBEsol, unless a triplet was run as above, and at a k-point that splits degenerate levels, so a higher one may be the true one. Only the nearest neighbours are listed, so longer bonds may be left out. In such a compound of Ta, HSE06's gap may be too wide as well as too narrow, and the levels' depths err with it. The edges' error also passes into the formation energies of charged states, and of those with a shallow or localised carrier.", "The remaining notes are on the crystal's structure and ground state.", "The crystal lies 6 meV per atom above another structure of this formula, one built by analogy with a form of CdTa₂O₆, in space group Pbcn."]}, "run_times": {"this_property": ["Our DFT code, r²SCAN single point, 7 runs: from 5 s (18 atoms, 75 k-points) to 93 s (90 atoms, 1 k-point, spin-polarised, charged cell) on 4 vCPUs (Intel Xeon), summing to 6.5 min.", "Our DFT code, HSE06 single point with band energies (18 atoms, 32 k-points, bands at 1 k-point): 23 s on 16 vCPUs (AMD EPYC).", "Our DFT code, r²SCAN single point with band energies (18 atoms, 108 k-points, bands at 4 k-points): 11 s on 4 vCPUs (AMD EPYC).", "Our DFT code, r²SCAN DFPT Γ-point phonons, permittivity and Born charges with their ground state (18 atoms, 75 k-points, further k-points of its own for the field's response): 22 s on 16 vCPUs (AMD EPYC).", "pydefect, finite-size charge corrections, 24 runs: 2 to 4 s each on 4 vCPUs, summing to 58 s.", "Our DFT code, r²SCAN relaxation of a supercell's atoms, to compare its spins, 2 runs (90 atoms, 1 k-point): 48 s (2 steps) and 2.2 min (spin-polarised, 3 steps) on 4 vCPUs (AMD EPYC).", "Its runs, timed or not, include those on the perfect crystal, and any on an element, but not those behind its hull of competing phases."]}}